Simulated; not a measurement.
{"formula": "InCrS2", "space_group": "Cm", "property": "magnetic ordering temperature, exchange couplings and magnons", "method": {"name": "r²SCAN fit to collinear orders' energies, with a classical Monte Carlo", "program": "The DFT code and UppASD 6.0.2", "known_error": "On insulators in our tests, it came within a quarter of the measured ordering temperature for 8 of 17, and was mostly too high."}, "notes": ["The couplings are from the energies of collinear orders, with the relaxed crystal held. 23 runs were made, in cells of up to 48 atoms. The k-meshes have 48 to 120 points.", "The Curie–Weiss temperature is much rougher than an ordering temperature, and can have the wrong sign where couplings compete.", "A coupling's neighbours are the number of such pairs that an atom of its first site has, on average.", "With the same couplings, quantum spins S would have mean-field and Curie–Weiss temperatures (S + 1)/S times as large as these classical ones.", "For Cr, Mn, Fe and Ni, r²SCAN's couplings are about 1.2 to 2.2 times too strong (judging by Alaei et al., arXiv:2504.15764). Classical spins order too low, which partly hides that in the temperature.", "An element's sites are numbered as they come in the structure.", "The remaining notes are on the crystal's structure and ground state.", "r²SCAN can choose the wrong magnetic order, or give one to a crystal that really has none."], "caution": "Some of these results are doubtful; see the notes after them.", "values": {"neel_temperature_K": 104, "mean_field_temperature_K": 232, "curie_weiss_temperature_K": -19, "model_keeps_the_order": true, "magnon_bandwidth_meV": 51, "fastest_magnon_speed_km_per_s": 14, "mean_spins_with_what_they_induce_μB": {"Cr1": 3.0, "Cr2": 3.0}, "chief_couplings": [{"pair": "Cr1–Cr2", "distance_Å": 3.36, "neighbours": 2, "spins": "opposed", "J_meV": -13.9}, {"pair": "Cr1–Cr2", "distance_Å": 3.59, "neighbours": 2, "spins": "parallel", "J_meV": 9.1}, {"pair": "Cr1–Cr2", "distance_Å": 6.16, "neighbours": 2, "spins": "parallel", "J_meV": -0.17}, {"pair": "Cr1–Cr1", "distance_Å": 3.54, "neighbours": 2, "spins": "parallel", "J_meV": 5.9}, {"pair": "Cr1–Cr1", "distance_Å": 6.95, "neighbours": 4, "spins": "opposed", "J_meV": -0.8}, {"pair": "Cr1–Cr1", "distance_Å": 7.07, "neighbours": 2, "spins": "parallel", "J_meV": -0.9}, {"pair": "Cr2–Cr2", "distance_Å": 3.54, "neighbours": 2, "spins": "parallel", "J_meV": 6.3}, {"pair": "Cr2–Cr2", "distance_Å": 5.98, "neighbours": 2, "spins": "opposed", "J_meV": -0.28}, {"pair": "Cr2–Cr2", "distance_Å": 6.95, "neighbours": 4, "spins": "opposed", "J_meV": -1.4}, {"pair": "Cr2–Cr2", "distance_Å": 7.07, "neighbours": 2, "spins": "parallel", "J_meV": -1.5}]}, "structure": {"cell": {"a": 16.501, "b": 3.536, "c": 5.983, "beta": 96.98}, "sites": [["In", "2a", 0, 0, 0], ["In", "2a", 0.4068, 0, 0.5114], ["Cr", "2a", 0.2019, 0, 0.4329], ["Cr", "2a", 0.7093, 0, 0.9579], ["S", "2a", 0.1309, 0, 0.7614], ["S", "2a", 0.2907, 0, 0.1429], ["S", "2a", 0.6199, 0, 0.2478], ["S", "2a", 0.7835, 0, 0.6324]], "relaxed_in": "r²SCAN", "starting_structure": "a calculated one from the Alexandria database"}, "ground_state": {"method": "r²SCAN", "program": "dft", "energy_above_hull_meV_per_atom": 32, "magnetic_order": "antiferromagnetic"}, "notes_on_the_results": {"notes": ["They are fitted to E = −Σ J e·e over pairs of unit vectors, so a positive J favours parallel spins. There are 13 couplings, out to 8.3 Å, which take in those of longer bonds. Of the couplings, 3 are too small to tell from none, and taken as none. The fit misses the energies by 0.12 meV per spin, where those energies span 46 meV per spin.", "All of one atom's couplings add up to: Cr1 +58.8, Cr2 +61.3 meV. In such a sum each counts as positive where it favours this order. In the model, parallel spins lie 32 meV per spin above this order, with the structure held.", "In the model this order is stable against every small turn, so no spiral, canting or other order lies lower.", "In one direction its order has next to no stiffness, since its layers or chains are hardly coupled or since couplings cancel, and a lone layer or chain of such spins never quite orders. So the Monte Carlo's figure is only an estimate: the temperature at which the order spreads across the finite sample that was simulated, or across one of its layers. Whether and where the real crystal orders would depend on its anisotropy and on quantum fluctuations, which are left out.", "The magnons are from linear spin-wave theory without anisotropy. The long waves' speed in the slowest direction couldn't be settled.", "The remaining notes are on the crystal's structure and ground state.", "The crystal's relaxation began in space group R3m with 4 atoms in the primitive cell, and didn't keep that symmetry.", "Without a U, the gap in r²SCAN of a compound with moments on an open d shell can be several times too narrow."]}, "run_times": {"this_property": ["r²SCAN single point, 16 runs (spin-polarised): from 98 s (16 atoms, 120 k-points) to 9.4 min (32 atoms, 60 k-points) on 4 vCPUs (Intel Xeon), summing to 69 min.", "r²SCAN single point, 7 runs (48 atoms, 48 k-points, spin-polarised): 2.9 to 5.3 min each on 16 vCPUs (Intel Xeon), summing to 29 min.", "UppASD, classical Heisenberg Monte Carlo temperature scan with the model's ground state and spin waves (4 spins and 30 couplings per cell, supercells of some thousands of spins): 56 s on 16 vCPUs (AMD EPYC).", "Together these used 13 vCPU-hours."]}}